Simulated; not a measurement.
{"formula": "Mg6Pd5Zn", "space_group": "Immm", "property": "optical response and colour of a metal", "method": {"name": "r²SCAN", "program": "dft", "known_error": "In our tests on 21 metals, its reflectance near 633 nm missed the measured one by 4 percentage points in the median, but by 19 to 28 in copper, TiN and AuAl₂, and in an earlier test by 38 in VN."}, "notes": ["The spectrum is that of independent particles, without local fields or spin–orbit coupling. The free electrons' damping isn't calculated, but taken as 0.1 eV. The transitions between bands are smeared by 0.1 eV, and their lifetimes, which would smooth peaks and dips, are left out.", "A reflectance is a flat surface's at normal incidence, and the colour is that of its mirror reflection in daylight. They and ε are means over polarisations. The film is free-standing and has that mean ε, and the sunlight is AM1.5G. The sphere is far smaller than the wavelength, and a value for a range is a mean over photon energy.", "The lowest plasmon is taken as the first energy at which ε₁ rises through zero with an ε₂ under 2, or under 5 if that zero is sharp. The strongest peak of energy loss can lie far higher. Over 8 eV ε₁ often grazes zero, so the plasmon can be many eV wide, and another zero could have counted. Its energy hasn't been tested against measurement."], "structure": {"cell": {"a": 4.519, "b": 6.222, "c": 13.608}, "sites": [["Mg", "4g", 0, 0.2435, 0], ["Mg", "8l", 0, 0.2533, 0.3299], ["Pd", "2b", 0, 0.5, 0.5], ["Pd", "4i", 0, 0, 0.1653], ["Pd", "4j", 0.5, 0, 0.3368], ["Zn", "2c", 0.5, 0.5, 0]], "relaxed_in": "r²SCAN", "starting_structure": "a calculated one from the Alexandria database"}, "values": {"unscreened_plasma_energy_of_free_electrons_eV": 6.61, "least_unscreened_plasma_energy_over_polarisations_eV": 6.29, "polarisation_of_plasmon_and_onset": "along a", "lowest_plasmon_eV": 12.01, "interband_onset_eV": null, "reflectance_percent": {"450 nm": 58, "550 nm": 65, "633 nm": 77, "650 nm": 80}, "permittivity_at_633_nm": {"ε1": -11, "ε2": 6.2}, "interband_ε2": {"0.5 eV": 130, "0.75 eV": 44, "1 eV": 17, "1.25 eV": 8.9, "1.5 eV": 5.5, "2 eV": 5.9, "3 eV": 6.9, "5 eV": 3.5}, "plasmonic_quality_−ε1/ε2_at_633_nm": 1.8, "colour_CIELAB": {"L*": 85, "a*": 5, "b*": 8, "C*": 10}, "sunlight_absorbed_by_an_opaque_piece_percent": 20, "daylight_through_a_10_nm_film_percent": 44, "width_of_hyperbolic_range_eV": 0.0, "absorption_of_a_small_sphere_in_water_um2_per_um3": {"400 to 700 nm": 29, "700 to 1350 nm": 1.6}, "mean_interband_ε2_from_800_to_2500_nm": 31}, "ground_state": {"method": "r²SCAN", "program": "dft", "energy_above_hull_meV_per_atom": 17, "magnetic_order": "none"}, "notes_on_the_results": {"notes": ["The free electrons' plasma energy is 6.61 eV (7.2 along a, 6.3 along b and 6.3 along c). The plasmon is given for light polarised along a, where the crystal conducts best. That polarisation's ε₁ first rises through zero at 6.95 eV, but with an ε₂ of 2.2 that is too damped to count as a plasmon. With such a loss a zero counts only if its width is under a fifth of its energy, and this one's width is 3.72 eV. The lowest zero that is sharp, or has little loss, is the plasmon at 12.01 eV.", "Up to 8 eV, the mean ε₂ of the transitions between bands has a local peak of 7.7 at 2.5 eV. For light polarised along a, the ε₂ of the transitions between bands is already over 1 at 0.3 eV, the lowest energy that is looked at, so no onset is given. A clear window, in which it stays under 1 just above the plasmon, is looked for only where the plasmon lies under 5 eV.", "At 633 nm, depending on the polarisation, it reflects 77% along a, 77% along b and 79% along c, a contrast of 2 points.", "The absorption of a small sphere of it in water has no strong, clear peak between 0.5 and 5 eV, but rises to 120 μm² per μm³ by 5 eV. The sphere's plasmon needs ε₁ near −3.5 and a small ε₂.", "From 6.95 eV to 7.13 eV, ε₁ is negative for one polarisation and positive for another. But to count as hyperbolic it has to be larger in size than ε₂ in both, and no such range is 0.05 eV wide. Within that stretch it comes nearest at 7.01 eV, where ε is 0.06 + 2.2i along a, 0.06 + 2.2i along b and −0.07 + 2.2i along c."]}, "run_times": {"this_property": ["r²SCAN single point with independent-particle optics (12 atoms, 320 k-points, 160-point k-mesh for the optics, 166 bands, k·p interpolation between the k-points): 2.8 min on 4 vCPUs (AMD EPYC)."]}}